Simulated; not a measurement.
{"series": "Mo–N pairs in conductors", "what_changes": "the host", "about": "These values are gathered from the members' own records, and the series may have further members that aren't given here. A pair of members is compared in the methods that have both. The methods disagree on it if two put it in opposite orders, each by more than any stated margin, and it's otherwise too close to tell if one is within that margin. Signs are counted likewise. A percentage is null where the mean size is within the margin. Agreement between methods doesn't show that they're right.", "quantities": [{"quantity": "the greatest binding energy among the forms calculated, positive where the two attract, in eV", "methods_and_checks": [{"for": ["Al, with Mo (in place of Al) and N (between the sites)"], "about": "Plane-wave PAW DFT in VASP 6.6.1, at 0 K and with no zero-point energy, in one periodic supercell of the ideal crystal. The learned potential PET-MAD proposed starts, and r²SCAN relaxed them. PBEsol and RPBE are single points on those structures, scaled to each one's own volume, and might themselves prefer others. r²SCAN is corrected to a denser k-mesh, on which the other two ran self-consistently. All three share r²SCAN's correction for elastic images. Against five measured pairs of substitutional metals in Cu and Ag, r²SCAN's mean error is 0.03 eV (29%), and it missed our mark on their differences, so close members may be out of order. It binds six measured pairs with interstitial guests in Nb and Ta 8 to 80% too weakly, which met our mark for two interstitials, and missed it for an interstitial with a substitutional guest. Compounds haven't been checked. In three tests in Al and Cu, a larger cell moved r²SCAN's values by 0.001 to 0.08 eV (2 to 60%)."}, {"for": ["Cu, with Mo (in place of Cu) and N (between the sites)", "Ru, with Mo (in place of Ru) and N (between the sites)"], "about": "Plane-wave PAW DFT in VASP 6.6.1, at 0 K and with no zero-point energy, in one periodic supercell of the ideal crystal. The learned potential PET-MAD proposed starts, and r²SCAN relaxed them. PBEsol and RPBE are single points on those structures, scaled to each one's own volume, and might themselves prefer others. All three share r²SCAN's corrections for a denser k-mesh and for elastic images. Against five measured pairs of substitutional metals in Cu and Ag, r²SCAN's mean error is 0.03 eV (29%), and it missed our mark on their differences, so close members may be out of order. It binds six measured pairs with interstitial guests in Nb and Ta 8 to 80% too weakly, which met our mark for two interstitials, and missed it for an interstitial with a substitutional guest. Compounds haven't been checked. In three tests in Al and Cu, a larger cell moved r²SCAN's values by 0.001 to 0.08 eV (2 to 60%)."}], "members": [{"member": "Al, with Mo (in place of Al) and N (between the sites)", "note": "r²SCAN's are 4.29 Å apart. Its own record lists doubts.", "r²SCAN": 0.112, "PBEsol": 0.106, "RPBE": 0.097}, {"member": "Cu, with Mo (in place of Cu) and N (between the sites)", "note": "r²SCAN's are 1.84 Å apart.", "r²SCAN": 1.361, "PBEsol": 1.342, "RPBE": 1.409}, {"member": "Ru, with Mo (in place of Ru) and N (between the sites)", "note": "r²SCAN's are 2.02 Å apart. Its own record lists doubts.", "r²SCAN": 0.423, "PBEsol": 0.416, "RPBE": 0.391}], "agreement": {"margin": 0.02, "all methods": {"on_each_member's_sign": {"agree": 3, "disagree": 0}, "on_each_pair's_order": {"agree": 3, "disagree": 0}}, "PBEsol against r²SCAN": {"on_each_member's_sign": {"agree": 3, "disagree": 0}, "on_each_pair's_order": {"agree": 3, "disagree": 0}, "mean_difference": -0.0107, "mean_absolute_difference_as_percent_of_the_mean_size": 1.7, "mean_absolute_difference_in_changes_between_members_as_percent_of_their_mean_size": 1.0}, "RPBE against r²SCAN": {"on_each_member's_sign": {"agree": 3, "disagree": 0}, "on_each_pair's_order": {"agree": 3, "disagree": 0}, "mean_difference": 0.000333, "mean_absolute_difference_as_percent_of_the_mean_size": 5.0, "mean_absolute_difference_in_changes_between_members_as_percent_of_their_mean_size": 6.4}}}, {"quantity": "the binding energy of the closest form calculated (r²SCAN's lowest of any within 0.15 Å of the least distance), positive where the two attract, in eV", "methods_and_checks": [{"for": ["Al, with Mo (in place of Al) and N (between the sites)"], "about": "Plane-wave PAW DFT in VASP 6.6.1, at 0 K and with no zero-point energy, in one periodic supercell of the ideal crystal. The learned potential PET-MAD proposed starts, and r²SCAN relaxed them. PBEsol and RPBE are single points on those structures, scaled to each one's own volume, and might themselves prefer others. r²SCAN is corrected to a denser k-mesh, on which the other two ran self-consistently. All three share r²SCAN's correction for elastic images. Against five measured pairs of substitutional metals in Cu and Ag, r²SCAN's mean error is 0.03 eV (29%), and it missed our mark on their differences, so close members may be out of order. It binds six measured pairs with interstitial guests in Nb and Ta 8 to 80% too weakly, which met our mark for two interstitials, and missed it for an interstitial with a substitutional guest. Compounds haven't been checked. In three tests in Al and Cu, a larger cell moved r²SCAN's values by 0.001 to 0.08 eV (2 to 60%)."}, {"for": ["Cu, with Mo (in place of Cu) and N (between the sites)", "Ru, with Mo (in place of Ru) and N (between the sites)"], "about": "Plane-wave PAW DFT in VASP 6.6.1, at 0 K and with no zero-point energy, in one periodic supercell of the ideal crystal. The learned potential PET-MAD proposed starts, and r²SCAN relaxed them. PBEsol and RPBE are single points on those structures, scaled to each one's own volume, and might themselves prefer others. All three share r²SCAN's corrections for a denser k-mesh and for elastic images. Against five measured pairs of substitutional metals in Cu and Ag, r²SCAN's mean error is 0.03 eV (29%), and it missed our mark on their differences, so close members may be out of order. It binds six measured pairs with interstitial guests in Nb and Ta 8 to 80% too weakly, which met our mark for two interstitials, and missed it for an interstitial with a substitutional guest. Compounds haven't been checked. In three tests in Al and Cu, a larger cell moved r²SCAN's values by 0.001 to 0.08 eV (2 to 60%)."}], "members": [{"member": "Al, with Mo (in place of Al) and N (between the sites)", "note": "r²SCAN's are 2.12 Å apart. Its own record lists doubts.", "r²SCAN": -0.834, "PBEsol": -0.73, "RPBE": -0.738}, {"member": "Cu, with Mo (in place of Cu) and N (between the sites)", "note": "r²SCAN's are 1.84 Å apart.", "r²SCAN": 1.361, "PBEsol": 1.342, "RPBE": 1.409}, {"member": "Ru, with Mo (in place of Ru) and N (between the sites)", "note": "r²SCAN's are 2.02 Å apart. Its own record lists doubts.", "r²SCAN": 0.423, "PBEsol": 0.416, "RPBE": 0.391}], "agreement": {"margin": 0.02, "all methods": {"on_each_member's_sign": {"agree": 3, "disagree": 0}, "on_each_pair's_order": {"agree": 3, "disagree": 0}}, "PBEsol against r²SCAN": {"on_each_member's_sign": {"agree": 3, "disagree": 0}, "on_each_pair's_order": {"agree": 3, "disagree": 0}, "mean_difference": 0.026, "mean_absolute_difference_as_percent_of_the_mean_size": 5.0, "mean_absolute_difference_in_changes_between_members_as_percent_of_their_mean_size": 5.6}, "RPBE against r²SCAN": {"on_each_member's_sign": {"agree": 3, "disagree": 0}, "on_each_pair's_order": {"agree": 3, "disagree": 0}, "mean_difference": 0.0373, "mean_absolute_difference_as_percent_of_the_mean_size": 6.7, "mean_absolute_difference_in_changes_between_members_as_percent_of_their_mean_size": 5.8}}}]}